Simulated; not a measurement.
{"formula": "Sr2Cu2ZnO2S2", "space_group": "I4/mmm", "property": "band gap under pressure", "method": {"name": "r²SCAN, from cells of slightly less and more volume with the shape and atoms relaxed, at 0 K", "program": "dft", "known_error": "In our tests of r²SCAN on nine mostly stiff crystals without moments, the gap's dE/d ln V was on average 1.0 eV from the measured one and its dE/dP 7 meV per GPa, though a soft crystal's error per GPa can be many times that."}, "notes": ["The remaining notes are on the crystal's structure and ground state.", "r²SCAN puts Cu's and Ag's filled d levels too high, so such a compound's gap is typically 0.6 to 1.1 eV too narrow, and can close."], "structure": {"cell": {"a": 3.99, "c": 17.769}, "sites": [["Sr", "4e", 0, 0, 0.4081], ["Cu", "4d", 0, 0.5, 0.25], ["Zn", "2a", 0, 0, 0], ["O", "4c", 0, 0.5, 0], ["S", "4e", 0, 0, 0.1737]], "relaxed_in": "r²SCAN", "starting_structure": "a calculated one from the Materials Project"}, "values": {"gap_slope_with_pressure_meV_per_GPa": 20.5, "gap_slope_with_log_volume_eV": -1.73, "least_direct_gap_slope_with_log_volume_eV": -7.23, "hydrostatic_bulk_modulus_GPa": 84.4}, "ground_state": {"method": "r²SCAN", "program": "dft", "energy_above_hull_meV_per_atom": 76, "band_gap_eV": 1.28, "magnetic_order": "none"}, "notes_on_the_results": {"notes": ["With 2% less and more volume (steps of 0.02 in ln V), and the shape and atoms relaxed, the pressure changes by +1.77 and −1.61 GPa, which is a bulk modulus of 84.4 GPa. Each 1% of volume changes a by 0.22% and c by 0.57%.", "The r²SCAN gap changes by +37 meV when squeezed and by −33 meV when stretched, so dE/d ln V is −1.73 eV and dE/dP is 20.5 meV per GPa.", "The least direct gap changes by +144 meV when squeezed and by −145 meV when stretched, so its dE/d ln V is −7.23 eV and its dE/dP is 85.7 meV per GPa."]}, "run_times": {"this_property": ["r²SCAN relaxation in a fixed cell, 5 runs (9 atoms, 400 k-points): from 4 s (1 step) to 11 s (4 steps) on 16 vCPUs (AMD EPYC), summing to 38 s.", "r²SCAN single point with band energies, 3 runs (9 atoms, 64 k-points): from 8 s (bands at 29 k-points) to 9 s (bands at 39 k-points) on 4 vCPUs (AMD EPYC), summing to 26 s.", "Together these used 12 vCPU-minutes."]}}